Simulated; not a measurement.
{"title": "the dangling bond of (*Ge)(*GeH)₂Ge• taking F from FNO, on Ge(110), with one H on each top Ge atom", "sort": "a dangling bond's halogenation", "process": "chemical etching, by neutral molecules or atoms in a vacuum, with no ions, light or solvent", "equation": "(*Ge)(*GeH)₂Ge• + FNO(g) → (*Ge)(*GeH)₂GeF + NO(g)", "notation": "A star marks an atom that is bound to the rest of the solid, a dot a dangling bond, and (g) one molecule or atom in the gas.", "surface": "Ge(110), with one H on each top Ge atom. On the reacting Ge atom, H was taken off, which leaves a dangling bond.", "molecules": ["FNO, nitrosyl fluoride"], "series": [{"series": "A dangling bond takes a halogen from a molecule (the surface: Ge(110), with one H on each top Ge atom; the site: 1; the atom's end groups: none; the atom's bonds to the solid: 3)", "what_changes": "the etchant", "here": "FNO"}, {"series": "A dangling bond takes a halogen from a molecule (the etchant: FNO; the atom's end groups: none; the atom's bonds to the solid: 3)", "what_changes": "the surface and its site", "here": "Ge(110), with one H on each top Ge atom; site 1; (*Ge)(*GeH)₂Ge"}], "method": {"slab": "The slab was cut from the bulk crystal, with 5 atomic layers and an H-capped back. The lowest layer and its H are held. For this record DFT relaxed all but the 24 held atoms of the slab's 83 (Ge₆₀H₂₃), in a periodic cell of 12.00 by 11.31 Å at 90° (1.36 nm²) that is 27.5 Å high. The cell's sides and the held atoms' places were set beforehand, with our DFT code, another plane-wave PAW code.", "dft": "Plane-wave PAW DFT in VASP 6.6.1, with a cutoff of 500 eV, a 2×2 mesh of k-points shifted from Γ by 0.5 and 0.5 of a step, Gaussian smearing of 0.01 eV and a dipole correction. Each gas is one molecule in a box, at the same cutoff. The PAW datasets are VASP's F_GW_new, Ge_GW, Ge_d, H_GW, N_GW_new and O_GW_new, whose projectors are applied in real space on slabs. Of an element's two, the one with the d shell as valence is for its atoms in the bonds that the search named, those that leave, those bound to N, O or F before the step, and a gas's. Structures were converged on r²SCAN+rVV10's own forces, to 0.045 eV/Å unless a doubt says otherwise, by our optimiser, in which a learned potential only chooses the next point. Each energy is then a single point from a fresh start, with its total moment held at a whole number. Where a closed shell on a slab had orbitals that polarise easily, or a narrow gap, a start with opposed moments was tried too, and a triplet if that won, if the gap was narrow or, in r²SCAN+rVV10, if one atom had filled and empty levels close together. A molecule with a small gap was tried at other total moments. Other methods began from r²SCAN+rVV10's moments, and on a slab kept an open shell's total. The lowest state is given, and that search can miss a lower one. The values in HSE06-D3(BJ), rev-vdW-DF2 and RPBE are such single points on r²SCAN+rVV10's structures, and not those methods' own minima or saddles. RPBE has no dispersion term, so can put a state that dispersion binds, as it does a large adsorbed molecule, far too high. Short launches in RPBE start each run, seed its spins, and print the charges of r²SCAN+rVV10's orbitals, which they then hold still. Their energies and forces, of which VASP can warn, aren't used. HSE06's exact exchange is on VASP's coarser grid (PRECFOCK = Fast), which by an estimate puts about 1% of such cases off by 0.02 to 0.05 eV, or over 10% of a small value.", "search": "Paths were searched with the potential PET-MAD (PET-MAD-S 1.6, learned from r²SCAN without spin), with D3(BJ) added. From 1 choice of reacting atoms it relaxed 143 poses with the bonds half made, tried to climb from 24 of them to saddles, and drove the bonds from 10 other starts, and found 14 paths, repeats included. One of the lowest paths was then tried in DFT. A lower path, or another reaction altogether, may exist. Any barrier between the gas and the path's start wasn't searched for in DFT. Beside those counts, a second search from 40 new starts, with another learned potential, offered DFT no further path. The lowest product was also sought by a second search, from new starts.", "clusters": "A value “on a cluster” is the slab's in HSE06-D3(BJ), plus the named method's less HSE06-D3(BJ)'s on H9FGe4NO, which is cut from each structure around the reacting atoms, with H on its 7 cut bonds. A gas is its own cluster. Those runs are PySCF's, all-electron and scalar-relativistic (X2C), with density fitting and no counterpoise correction. The functionals are in x2c-TZVPPall with added diffuse functions, and the VV10 and rVV10 terms are evaluated on densities that were converged without them. Whatever the cluster leaves out, such as most of a molecule's binding by dispersion, stays the hybrid's. As a test of the cut, the change from r²SCAN+rVV10 to HSE06-D3(BJ) in the reaction energy differs by 0.02 eV between cluster and slab, or 1% of that value. In six steps of deposition, ωB97M-V's values on a cluster lay a mean 0.07 eV (6%) from its values on the whole slab in our DFT code, mostly binding more, and 0.19 eV (25%) for one adsorption.", "zero_point_terms": "They are harmonic, from the vibrations of 9 atoms at and around the reacting bonds, with all the others held. DFT's are from central differences of 0.03 Å, which soften the turning of an X–H, so that a free H₂'s or HF's reads up to about 200i cm⁻¹. "}, "known_errors": ["For five abstractions of H from silanes and germane by H or Br atoms in the gas, whose measured activation energies are 0.03 to 0.22 eV, r²SCAN+rVV10 and HSE06-D3(BJ) gave no barrier, and CCSD(T) on r²SCAN+rVV10's paths was 67% too low, so all missed our mark. These checks, and any counts of repeated searches, are from calculations in our DFT code, another code. The quickest 26 of 28 steps that were searched afresh in both codes had the same sort of outcome, though in one a search found only a part of the path. Their r²SCAN+rVV10 barriers and other energies differed by a mean 0.018 eV (under 2%), and by at most 0.05 eV but for two reaction energies (0.13 and 0.28 eV), whose searches probably found different products. The other 2 weren't compared.", "In a random 44 steps with a whole barrier, a harder search from another seed moved that by a mean 0.04 eV (3%), and lowered no highest saddle by over 0.05 eV, but in two it found only a barrier 0.3 or 0.5 eV (5 or 48%) higher. Of eight with a partial or stray path, it lowered one by 1.05 eV (75% of those barriers' mean). Of 11 with no barrier, it gave a saddle in one. ", "Energies are electronic ones, extrapolated to no smearing, with no zero-point, thermal or entropy terms and no spin–orbit coupling. They hold for this slab and coverage, and the slab's size wasn't varied for this case."], "doubts": ["Semilocal DFT spreads an unpaired electron too widely, which usually lowers a radical's barriers, and can remove them.", "Some of these results are doubtful; see the notes after them."], "reacting_bonds": {"mechanism_searched": "The reacting Ge atom takes F from the molecule, whose rest leaves as a radical.", "site_and_mechanism": "directly", "bonds_to_form": ["Ge49–F84"], "bonds_to_break": ["F84–N85"]}, "outcome": "No barrier was found along this path. DFT followed it downhill to the reacted state. It starts 0.10 eV below the reactants apart, with the gas's nearest atom 3.3 Å from one of the surface's. The step's largest rise is from the path's end to the products apart.", "values": [{"quantity": "barrier from the path's start to its end", "definition": "No saddle was found, in r²SCAN+rVV10. The other methods didn't test that.", "eV": {"r²SCAN+rVV10": 0.0}}, {"quantity": "largest rise", "definition": "Each method's own largest rise from one state to a later one, between the reactants and the products, among the states that it calculated. In r²SCAN+rVV10 it's from the path's end to the products apart.", "eV": {"r²SCAN+rVV10": 0.13, "HSE06-D3(BJ)": 0.12, "rev-vdW-DF2": 0.12, "RPBE": 0.0, "ωB97M-V on a cluster": 0.12}, "agreement": "The slab's 3 methods with dispersion span 0.01 eV, or 8% of r²SCAN+rVV10's value.", "zero_point_term_to_add_eV": {"r²SCAN+rVV10": -0.01}}, {"quantity": "reaction energy", "definition": "The energy of the products apart less that of the reactants apart. It's negative where the step releases energy. The surface after was relaxed from this path's end, and may not be in its lowest form.", "eV": {"r²SCAN+rVV10": -1.96, "HSE06-D3(BJ)": -2.1, "rev-vdW-DF2": -1.65, "RPBE": -1.59, "ωB97M-V on a cluster": -2.24}, "agreement": "The slab's 3 methods with dispersion agree on the sign, and span 0.45 eV, or 23% of r²SCAN+rVV10's value. RPBE, without dispersion, has the same sign as r²SCAN+rVV10.", "zero_point_term_to_add_eV": {"r²SCAN+rVV10": -0.02}}, {"quantity": "reaction energy before anything leaves", "definition": "The energy of the path's end less that of the reactants apart.", "eV": {"r²SCAN+rVV10": -2.08, "HSE06-D3(BJ)": -2.22, "rev-vdW-DF2": -1.78, "RPBE": -1.59, "ωB97M-V on a cluster": -2.36}, "agreement": "The slab's 3 methods with dispersion agree on the sign, and span 0.44 eV, or 21% of r²SCAN+rVV10's value. RPBE, without dispersion, has the same sign as r²SCAN+rVV10.", "zero_point_term_to_add_eV": {"r²SCAN+rVV10": -0.01}}, {"quantity": "desorption energy of what leaves", "definition": "The energy of the products apart less that of the path's end. It includes the surface's relaxation afterwards, and no barrier to it was searched for.", "eV": {"r²SCAN+rVV10": 0.13, "HSE06-D3(BJ)": 0.12, "rev-vdW-DF2": 0.12, "RPBE": 0.0, "ωB97M-V on a cluster": 0.12}, "agreement": "The slab's 3 methods with dispersion agree on the sign, and span 0.01 eV, or 8% of r²SCAN+rVV10's value.", "zero_point_term_to_add_eV": {"r²SCAN+rVV10": -0.01}}], "notes": ["A separate search over sites and conformers found no product of this equation alone that lies more than 0.05 eV below this path's."], "states": {"about": "All of these are r²SCAN+rVV10's, unless a key names another method. An atom's number is its place in the cell, and a bonded neighbour is any atom within about 1.3 times the sum of the covalent radii, which at a saddle can be a mere contact. Energies count from the surface before the step, with any arriving gas far away. Stiff vibrations are the harmonic ones above 1300 cm⁻¹, of the atoms around the reacting bonds alone. An atom's moment is that within its Voronoi cell. A slab's gap and edges are those of the whole thin slab at its k-points, surface states and underside included, so they aren't the material's own. Those points omit Γ, so they can overstate even the slab's gap, and serve only to compare states. Where a molecule has no bound empty level, its LUMO is a state of its box. The dipole is the whole cell's, and is positive where its positive end is on top. Bader's charges are left out where their basins were doubtful, and on a slab with covalent bonds between like atoms, where their signs can mislead. Hirshfeld's are on another scale, and are usually several times smaller. ", "in_order": [{"state": "the surface before the step", "is": "a minimum", "stiff_vibrations_per_cm": [2063, 2066], "bonded_neighbours_Å": {"Ge49": "Ge57 2.43, Ge55 2.43, Ge45 2.44"}, "hirshfeld_charges_e": {"Ge49": 0.01}, "moments_muB": {"cell": 1.0, "Ge49": 0.57}, "gap_eV": {"r²SCAN+rVV10": 0.81, "HSE06-D3(BJ)": 1.14}, "band_edges_from_the_vacuum_eV": {"r²SCAN+rVV10": {"highest_filled": -4.88, "lowest_empty": -4.07}, "HSE06-D3(BJ)": {"highest_filled": -5.04, "lowest_empty": -3.9}}, "dipole_e_Å": -0.03}, {"state": "the arriving gas", "is": "a molecule of NOF", "lengths_Å": {"F84–N85": 1.54}, "stiff_vibrations_per_cm": [1976], "bonded_neighbours_Å": {"F84": "N85 1.54", "N85": "O86 1.13, F84 1.54"}, "hirshfeld_charges_e": {"F84": -0.21, "N85": 0.19}, "homo_lumo_gap_eV": {"r²SCAN+rVV10": 4.02, "HSE06-D3(BJ)": 5.59}}, {"state": "the path's start", "is": "no minimum, but the point from which DFT's free relaxation began, as the potential's search placed it", "energy_eV": -0.1, "lengths_Å": {"Ge49–F84": 4.46, "F84–N85": 1.55}}, {"state": "the path's end", "is": "a minimum", "energy_eV": -2.08, "lengths_Å": {"Ge49–F84": 1.78, "F84–N85": 2.73}, "stiff_vibrations_per_cm": [1976, 2070, 2074], "bonded_neighbours_Å": {"Ge49": "F84 1.78, Ge55 2.44, Ge57 2.44, Ge45 2.44", "F84": "Ge49 1.78", "N85": "O86 1.15"}, "hirshfeld_charges_e": {"Ge49": 0.18, "F84": -0.25, "N85": 0.03}, "moments_muB": {"cell": 1.0, "N85": 0.65, "O86": 0.33}, "gap_eV": {"r²SCAN+rVV10": 1.04, "HSE06-D3(BJ)": 2.45}, "dipole_e_Å": -0.18}, {"state": "the surface after the step", "is": "a minimum", "lengths_Å": {"Ge49–F84": 1.78}, "stiff_vibrations_per_cm": [2070, 2075], "bonded_neighbours_Å": {"Ge49": "F84 1.78, Ge55 2.44, Ge57 2.44, Ge45 2.44", "F84": "Ge49 1.78"}, "hirshfeld_charges_e": {"Ge49": 0.18, "F84": -0.25}, "gap_eV": {"r²SCAN+rVV10": 2.13, "HSE06-D3(BJ)": 2.48}, "band_edges_from_the_vacuum_eV": {"r²SCAN+rVV10": {"highest_filled": -5.18, "lowest_empty": -3.05}, "HSE06-D3(BJ)": {"highest_filled": -5.35, "lowest_empty": -2.88}}, "dipole_e_Å": -0.17}, {"state": "the leaving gas", "is": "a molecule of NO", "stiff_vibrations_per_cm": [1986], "bonded_neighbours_Å": {"N85": "O86 1.15"}, "hirshfeld_charges_e": {"N85": 0.02}, "moments_muB": {"molecule": 1.0, "N85": 0.67, "O86": 0.33}, "homo_lumo_gap_eV": {"r²SCAN+rVV10": 0.99, "HSE06-D3(BJ)": 2.81}}]}, "structures": {"about": "Positions in Å of the reacting groups and the atoms that hold them, with the vacuum along +z. The minima and saddles are r²SCAN+rVV10's. The slab is periodic in its plane, so two bonded atoms may be printed a cell apart.", "the path's start": "Ge45 6.00 0.01 13.27; Ge49 6.00 1.41 15.27; Ge55 4.01 2.80 15.23; Ge57 7.98 2.81 15.24; F84 6.97 2.63 19.45; N85 7.74 1.34 19.04; O86 7.87 0.67 19.93", "the path's end": "Ge45 6.00 -0.02 13.20; Ge49 6.00 1.47 15.13; Ge55 3.98 2.82 15.22; Ge57 8.03 2.82 15.22; F84 5.99 0.37 16.53; N85 7.03 -0.71 18.81; O86 6.04 -1.27 19.00"}, "notes_on_the_results": {"doubts": ["Off the path, the search met a minimum at -0.92 eV in r²SCAN+rVV10, in which bonds have already changed (F84–N85 parted). So there may be an easier way, and no value counts from it."]}, "run_times": ["search for the step's paths with the learned potential PET-MAD and D3(BJ) (86 atoms): 1,919 s on 16 vCPUs (Intel Xeon).", "starts for a second search with the learned potential PET-MAD and D3(BJ) (86 atoms): 260 s on 8 vCPUs (AMD EPYC).", "searches for saddles and their ends with a learned potential, and not DFT (86 atoms): 58 s on one shared H100.", "search for the lowest product with the learned potential PET-MAD and D3(BJ) (86 atoms): 71 s on 16 vCPUs (Intel Xeon).", "first guesses at the step's saddles with the learned potential PET-MAD and D3(BJ) (86 atoms): 293 s on 16 vCPUs (AMD EPYC).", "relaxations with a learned potential, and not DFT (84 atoms): 11 s on one shared H100.", "checks of the proposed structures with the learned potential PET-MAD and D3(BJ) (86 atoms): 23 s on 8 vCPUs (Intel Xeon).", "single points of a molecule or a capped cluster in HSE06-D3(BJ), ωB97M-V, r²SCAN+rVV10, in a triple-zeta basis, in PySCF, 6 runs (2 to 16 atoms): 19 to 498 s each on 8 vCPUs (AMD EPYC)."]}